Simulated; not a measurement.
{"formula": "Th7Fe3", "space_group": "P6_3mc", "property": "orbital make-up of the electronic states", "method": {"name": "r²SCAN, with Löwdin's projections of the states", "program": "our DFT code", "known_error": "In our tests on 61 crystals, our DFT code and VASP agreed within 0.05 eV on a centre and 1 point on a share nine times in ten, but another choice of orbitals often changes a share by 10 to 60% of itself, and typically moves a centre by 0.1 eV, or by 0.3 for an early metal's d and 0.7 for a metal's p."}, "notes": ["Our DFT code projects the states on free atoms' orbitals, made orthogonal by Löwdin's method, and our own script averages over energy, so counts and shares are approximate.", "A shell's centre is the mean energy of the middle 80% of its filled states, over all its element's atoms, and its marks are the means around their 10% and 90% points. Its count includes its share of the bonds, so a formally empty shell has one too.", "Energies are from the Fermi level, and states are counted down to −12 eV, or −17 for Th 6d. A shell may have gaps between its marks, so its centre is a mean and needn't be a level. Weight in a distant band can pull a mark far out, and the centre too.", "Densities of states are of both spins, and are converged to about 5%, except beside narrow peaks and in dips. Those at the Fermi level are averaged over about 0.1 eV, so beside a steep edge they take in its tail.", "The rest of the states lies in shells that aren't named, such as most elements' outer s, or in no orbital, as between the atoms. Most metals' empty p shells aren't projected on, so their neighbours' counts and shares take in part of that weight.", "The d shell of Th is wide enough to take in part of the neighbours' states, so its weight in the filled states and at the Fermi level can be too high.", "The f shell of Th is empty in the free atom, so its count is mixed in from other states, and its weight in the filled states and at the Fermi level depends much on the projection.", "These states are calculated without spin–orbit coupling, which would split Th 5f and Th 6d.", "The remaining notes are on the crystal's structure and ground state.", "r²SCAN puts the magnetic metals Cr, Fe and Co too low in energy beside many of their compounds, so one that has been made can seem unstable, most of all where that element is among its competing phases.", "r²SCAN can give a metal moments that are too large, or that the real one lacks, and can choose the wrong order."], "structure": {"cell": {"a": 9.642, "c": 6.283}, "sites": [["Th", "2b", "1/3", "2/3", 0], ["Th", "6c", 0.1241, 0.8759, 0.2275], ["Th", "6c", 0.4581, 0.5419, 0.5262], ["Fe", "6c", 0.1828, 0.8172, 0.765]], "relaxed_in": "r²SCAN", "starting_structure": "a calculated one from the Materials Project"}, "values": {"filled_shells": {"Th 6d": {"electrons_per_atom": 2.9, "centre_eV": -1.79, "lower_mark_eV": -3.2, "upper_mark_eV": -0.4}, "Th 5f": {"electrons_per_atom": 0.5, "centre_eV": -1.16, "lower_mark_eV": -2.4, "upper_mark_eV": -0.2}, "Fe 3d": {"electrons_per_atom": 6.9, "centre_eV": -1.61, "lower_mark_eV": -2.6, "upper_mark_eV": -0.6}}, "states_at_the_fermi_level_per_eV_per_atom": 1.03, "mean_states_per_eV_per_atom_in_ranges_from_the_fermi_level": {"−1.5 to 0 eV": 1.45, "−0.3 to 0 eV": 1.13, "0 to 0.3 eV": 0.91, "0 to 1.5 eV": 1.26}, "shares_at_the_fermi_level_percent": {"Th 6d": 51, "Fe 3d": 20, "Th 5f": 17, "the rest": 11}, "states_at_the_fermi_level_per_eV_per_atom_of_its_element": {"Th 6d": 0.75, "Th 5f": 0.25, "Fe 3d": 0.7}}, "ground_state": {"method": "r²SCAN", "program": "our DFT code", "energy_above_hull_meV_per_atom": 73, "magnetic_order": "antiferromagnetic"}, "notes_on_the_results": {"notes": ["Within 1.5 eV of the Fermi level the density of states, per eV and atom and averaged over about 0.1 eV, is highest (1.93) at −1.05 eV. Within 1.5 eV of the Fermi level it is lowest (0.87) at +0.15 eV."]}, "run_times": {"this_property": ["Our DFT code, r²SCAN single point with density of states (20 atoms, 150 k-points, 704-point k-mesh for the density of states, spin-polarised): 9.2 min on 16 vCPUs (AMD EPYC)."]}}